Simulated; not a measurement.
{"formula": "Ca2CoPdN", "space_group": "P4/mmm", "property": "phonon-limited electrical resistivity", "method": {"name": "An attempt at harmonic phonons and their coupling to each spin's electrons by linear response in PBEsol, without spin–orbit coupling, and then at the Boltzmann equation with the spins held as they came out, whose result our own script scales to the converged plasma energies", "program": "dft"}, "notes": ["Magnons and disorder of the spins are left out. They add to the resistivity and mix the two spins' currents, the more so the nearer the ordering temperature is, which isn't calculated here.", "These numbers are for spins that are held in order, which can itself make directions differ. If the real crystal orders only below 300 K, or not at all, then at 300 K its current isn't polarised, and any disordered moments may scatter more than the phonons do.", "It's in PBEsol since we don't run r²SCAN's linear response on magnets.", "The remaining notes are on the crystal's structure and ground state.", "r²SCAN can give a metal moments that are too large, or that the real one lacks, and can choose the wrong order.", "r²SCAN puts the magnetic metals Cr, Fe and Co too low in energy beside many of their compounds, so this crystal's energy above the hull may be too high."], "caution": "Some of these results are doubtful; see the notes after them.", "structure": {"cell": {"a": 4.994, "c": 3.537}, "sites": [["Ca", "2e", 0, 0.5, 0.5], ["Co", "1a", 0, 0, 0], ["Pd", "1c", 0.5, 0.5, 0], ["N", "1b", 0, 0, 0.5]], "relaxed_in": "r²SCAN", "starting_structure": "a calculated one from the Alexandria database"}, "values": {"resistivity_300K_microohm_cm": null}, "ground_state": {"method": "r²SCAN", "program": "dft", "energy_above_hull_meV_per_atom": 42, "magnetic_order": "antiferromagnetic"}, "notes_on_the_results": {"notes": ["No value is given. PBEsol loses or turns 68% of its moments, so the response would be of another state than the ground state's. Either state may be the real one.", "The run's numbers follow all the same. They may be far off.", "The DFT code relaxed the crystal again in PBEsol, starting from the ground state's magnetic order, where its volume is 3.8% smaller. The moments within its atoms' spheres are 68% below the ground state's. Linear response gave its harmonic phonons and their coupling to each spin's electrons, on a mesh that stands for a supercell 12 Å wide.", "With the spins held as they came out, the Boltzmann equation gives a perfect crystal 16.7 μΩ cm from phonons at 300 K, as the inverse of its mean conductivity. It is 41.0 in the plane of a and b, and 7.62 along c. The mean free path, weighted by the current, is 16.8 nm.", "Carriers, in PBEsol: those of each spin have a plasma energy of 2.02 eV and 0.18 states per eV per atom, with λ = 0.16 and λ_tr = 0.14. λ_tr counts each collision by how much it turns the current.", "The two spins conduct alike along every direction, so the current isn't polarised.", "By Drude's formula, the resistivity is scaled from the plasma energies on the Fermi surface's mesh to the converged ones. On half as many points along each axis of that mesh, it differs by up to 7%. For any spin that carries much of the current, the full mesh's density of states is within 3% of the converged one. The phonons' own mesh wasn't refined. At q = (0, 0.25, 0.25) and q = (0.5, 0.25, 0.25) in the reciprocal axes of the cell that is given, where a distortion would double the magnetic cell, the phonons are merely interpolated, so an instability there could be missed.", "The remaining notes are on the crystal's structure and ground state.", "The ground state's bands, in r²SCAN, touch or overlap only slightly, and that functional can close a real gap."], "on_the_method": {"known_error": "It leaves out magnons and disorder of the spins, and in our tests it gave 0.24 to 0.79 times the measured resistivities of seven magnets that are ordered at 300 K, and Fe's current a polarisation of 21%, against 77% measured in a film (arXiv:2412.20531). Those runs had passed the checks that this one failed."}}, "run_times": {"this_property": ["PBEsol single point, 2 runs (10 atoms, spin-polarised): 10 s (75 k-points) and 45 s (490 k-points) on 4 vCPUs (Intel Xeon).", "PBEsol relaxation (10 atoms, 216 k-points, spin-polarised, 5 steps): 15 s on 16 vCPUs (Intel Xeon).", "PBEsol DFPT electron–phonon coupling with its ground state and Boltzmann resistivity (10 atoms, 216 k-points, 8-point q-mesh, 4,096-point fine k- and q-mesh, spin-polarised): 28 min on 60 vCPUs (Intel Xeon).", "Together these used 28 vCPU-hours."]}}